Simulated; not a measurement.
{"series": "recombinative desorption, as the reaction changes (crystal: Si; face: (001)-2×1; cover of the other sites: H; site: neighbouring atoms of two dimers in one row; top layers: with its top two layers of Ge)", "what_changes": "the reaction", "about": "These values are gathered from the members' own records, and the series may have further members that aren't given here. A pair of members is compared in the methods that have both. The methods disagree on it if two put it in opposite orders, each by more than any stated margin, and it's otherwise too close to tell if one is within that margin. Signs are counted likewise. A percentage is null where the mean size is within the margin. Agreement between methods doesn't show that they're right.", "quantities": [{"quantity": "the barrier from the lowest earlier minimum on the surface to the saddle, in eV", "methods_and_checks": ["Plane-wave PAW DFT on slabs in the DFT code, with no zero-point terms. A learned potential proposed the structures, r²SCAN+rVV10 converged them, and any other method is a single point on those. This sort of step missed our check against measurements. Against 6 measured barriers to the desorption of H₂ from Si, Ge and diamond, and of HCl and HBr from Ge, with zero-point terms added and the lowest of our mechanisms for each, r²SCAN+rVV10 was off by 0.33 eV on average (15% of their mean size), and too high in 4. On the same structures the error was 0.34 eV (15%) in HSE06-D3(BJ), 0.43 eV (19%) in rev-vdW-DF2, 0.49 eV (21%) in RPBE. Of 8 differences over 0.3 eV between those cases, r²SCAN+rVV10 had the right sign in 8, and was off by 0.63 eV (39%) on average. Most of the references rest on desorption peaks with an assumed prefactor, and are uncertain by about 15%. The largest misses, on diamond, are each for one mechanism. RPBE has no dispersion term, so can put a state that dispersion binds, as it does a large adsorbed molecule, far too high. The methods' agreement is therefore also counted without it. A value “on a cluster” is a hybrid's on the slab, corrected to the named method on a cluster that is cut from it, and so isn't independent of that hybrid's."], "members": [{"member": "Cl* + H* → HCl(g), at neighbouring atoms of two dimers in one row (Ge–Cl and Ge–H)", "note": "Its own record lists a doubt. Its saddle is very loose, or another motion's.", "r²SCAN+rVV10": 2.08, "HSE06-D3(BJ)": 2.04, "rev-vdW-DF2": 1.69, "RPBE": 1.7, "ωB97M-V on a cluster": 2.11}, {"member": "H* + H* → H₂(g), at neighbouring atoms of two dimers in one row (Ge–H and Ge–H)", "r²SCAN+rVV10": 1.69, "HSE06-D3(BJ)": 1.72, "rev-vdW-DF2": 1.31, "RPBE": 1.37}], "agreement": {"margin": 0.03, "all methods but RPBE and ωB97M-V on a cluster": {"on_each_member's_sign": {"agree": 2, "disagree": 0}, "on_each_pair's_order": {"agree": 1, "disagree": 0}}, "all methods": {"on_each_member's_sign": {"agree": 2, "disagree": 0}, "on_each_pair's_order": {"agree": 1, "disagree": 0}}, "HSE06-D3(BJ) against r²SCAN+rVV10": {"on_each_member's_sign": {"agree": 2, "disagree": 0}, "on_each_pair's_order": {"agree": 1, "disagree": 0}, "mean_difference": -0.005, "mean_absolute_difference_as_percent_of_the_mean_size": 1.9, "mean_absolute_difference_in_changes_between_members_as_percent_of_their_mean_size": 17.9}, "rev-vdW-DF2 against r²SCAN+rVV10": {"on_each_member's_sign": {"agree": 2, "disagree": 0}, "on_each_pair's_order": {"agree": 1, "disagree": 0}, "mean_difference": -0.385, "mean_absolute_difference_as_percent_of_the_mean_size": 20.4, "mean_absolute_difference_in_changes_between_members_as_percent_of_their_mean_size": 2.6}, "RPBE against r²SCAN+rVV10": {"on_each_member's_sign": {"agree": 2, "disagree": 0}, "on_each_pair's_order": {"agree": 1, "disagree": 0}, "mean_difference": -0.35, "mean_absolute_difference_as_percent_of_the_mean_size": 18.6, "mean_absolute_difference_in_changes_between_members_as_percent_of_their_mean_size": 15.4}}}, {"quantity": "the largest rise on the whole way from the reactants to the products, any desorption included, in eV", "methods_and_checks": ["Plane-wave PAW DFT on slabs in the DFT code, with no zero-point terms. A learned potential proposed the structures, r²SCAN+rVV10 converged them, and any other method is a single point on those. This sort of step missed our check against measurements. Against 6 measured barriers to the desorption of H₂ from Si, Ge and diamond, and of HCl and HBr from Ge, with zero-point terms added and the lowest of our mechanisms for each, r²SCAN+rVV10 was off by 0.33 eV on average (15% of their mean size), and too high in 4. On the same structures the error was 0.34 eV (15%) in HSE06-D3(BJ), 0.43 eV (19%) in rev-vdW-DF2, 0.49 eV (21%) in RPBE. Of 8 differences over 0.3 eV between those cases, r²SCAN+rVV10 had the right sign in 8, and was off by 0.63 eV (39%) on average. Most of the references rest on desorption peaks with an assumed prefactor, and are uncertain by about 15%. The largest misses, on diamond, are each for one mechanism. RPBE has no dispersion term, so can put a state that dispersion binds, as it does a large adsorbed molecule, far too high. The methods' agreement is therefore also counted without it. A value “on a cluster” is a hybrid's on the slab, corrected to the named method on a cluster that is cut from it, and so isn't independent of that hybrid's."], "members": [{"member": "Cl* + H* → HCl(g), at neighbouring atoms of two dimers in one row (Ge–Cl and Ge–H)", "note": "Its own record lists a doubt.", "r²SCAN+rVV10": 2.42, "HSE06-D3(BJ)": 2.41, "rev-vdW-DF2": 1.99, "RPBE": 1.7, "ωB97M-V on a cluster": 2.51}, {"member": "H* + H* → H₂(g), at neighbouring atoms of two dimers in one row (Ge–H and Ge–H)", "r²SCAN+rVV10": 1.72, "HSE06-D3(BJ)": 1.74, "rev-vdW-DF2": 1.38, "RPBE": 1.37, "ωB97M-V on a cluster": 1.86}], "agreement": {"margin": 0.03, "all methods but RPBE and ωB97M-V on a cluster": {"on_each_member's_sign": {"agree": 2, "disagree": 0}, "on_each_pair's_order": {"agree": 1, "disagree": 0}}, "all methods": {"on_each_member's_sign": {"agree": 2, "disagree": 0}, "on_each_pair's_order": {"agree": 1, "disagree": 0}}, "HSE06-D3(BJ) against r²SCAN+rVV10": {"on_each_member's_sign": {"agree": 2, "disagree": 0}, "on_each_pair's_order": {"agree": 1, "disagree": 0}, "mean_difference": 0.005, "mean_absolute_difference_as_percent_of_the_mean_size": 0.7, "mean_absolute_difference_in_changes_between_members_as_percent_of_their_mean_size": 4.3}, "rev-vdW-DF2 against r²SCAN+rVV10": {"on_each_member's_sign": {"agree": 2, "disagree": 0}, "on_each_pair's_order": {"agree": 1, "disagree": 0}, "mean_difference": -0.385, "mean_absolute_difference_as_percent_of_the_mean_size": 18.6, "mean_absolute_difference_in_changes_between_members_as_percent_of_their_mean_size": 12.9}, "RPBE against r²SCAN+rVV10": {"on_each_member's_sign": {"agree": 2, "disagree": 0}, "on_each_pair's_order": {"agree": 1, "disagree": 0}, "mean_difference": -0.535, "mean_absolute_difference_as_percent_of_the_mean_size": 25.8, "mean_absolute_difference_in_changes_between_members_as_percent_of_their_mean_size": 52.9}, "ωB97M-V on a cluster against r²SCAN+rVV10": {"on_each_member's_sign": {"agree": 2, "disagree": 0}, "on_each_pair's_order": {"agree": 1, "disagree": 0}, "mean_difference": 0.115, "mean_absolute_difference_as_percent_of_the_mean_size": 5.6, "mean_absolute_difference_in_changes_between_members_as_percent_of_their_mean_size": 7.1}}}, {"quantity": "the reaction energy, in eV", "methods_and_checks": ["Plane-wave PAW DFT on slabs in the DFT code, with no zero-point terms. A learned potential proposed the structures, r²SCAN+rVV10 converged them, and any other method is a single point on those. This sort of step missed our check against measurements. Against 6 measured barriers to the desorption of H₂ from Si, Ge and diamond, and of HCl and HBr from Ge, with zero-point terms added and the lowest of our mechanisms for each, r²SCAN+rVV10 was off by 0.33 eV on average (15% of their mean size), and too high in 4. On the same structures the error was 0.34 eV (15%) in HSE06-D3(BJ), 0.43 eV (19%) in rev-vdW-DF2, 0.49 eV (21%) in RPBE. Of 8 differences over 0.3 eV between those cases, r²SCAN+rVV10 had the right sign in 8, and was off by 0.63 eV (39%) on average. Most of the references rest on desorption peaks with an assumed prefactor, and are uncertain by about 15%. The largest misses, on diamond, are each for one mechanism. RPBE has no dispersion term, so can put a state that dispersion binds, as it does a large adsorbed molecule, far too high. The methods' agreement is therefore also counted without it. A value “on a cluster” is a hybrid's on the slab, corrected to the named method on a cluster that is cut from it, and so isn't independent of that hybrid's."], "members": [{"member": "Cl* + H* → HCl(g), at neighbouring atoms of two dimers in one row (Ge–Cl and Ge–H)", "note": "Its own record lists a doubt.", "r²SCAN+rVV10": 2.42, "HSE06-D3(BJ)": 2.41, "rev-vdW-DF2": 1.99, "RPBE": 1.7, "ωB97M-V on a cluster": 2.51}, {"member": "H* + H* → H₂(g), at neighbouring atoms of two dimers in one row (Ge–H and Ge–H)", "r²SCAN+rVV10": 1.72, "HSE06-D3(BJ)": 1.74, "rev-vdW-DF2": 1.26, "RPBE": 1.15, "ωB97M-V on a cluster": 1.86}], "agreement": {"margin": 0.03, "all methods but RPBE and ωB97M-V on a cluster": {"on_each_member's_sign": {"agree": 2, "disagree": 0}, "on_each_pair's_order": {"agree": 1, "disagree": 0}}, "all methods": {"on_each_member's_sign": {"agree": 2, "disagree": 0}, "on_each_pair's_order": {"agree": 1, "disagree": 0}}, "HSE06-D3(BJ) against r²SCAN+rVV10": {"on_each_member's_sign": {"agree": 2, "disagree": 0}, "on_each_pair's_order": {"agree": 1, "disagree": 0}, "mean_difference": 0.005, "mean_absolute_difference_as_percent_of_the_mean_size": 0.7, "mean_absolute_difference_in_changes_between_members_as_percent_of_their_mean_size": 4.3}, "rev-vdW-DF2 against r²SCAN+rVV10": {"on_each_member's_sign": {"agree": 2, "disagree": 0}, "on_each_pair's_order": {"agree": 1, "disagree": 0}, "mean_difference": -0.445, "mean_absolute_difference_as_percent_of_the_mean_size": 21.5, "mean_absolute_difference_in_changes_between_members_as_percent_of_their_mean_size": 4.3}, "RPBE against r²SCAN+rVV10": {"on_each_member's_sign": {"agree": 2, "disagree": 0}, "on_each_pair's_order": {"agree": 1, "disagree": 0}, "mean_difference": -0.645, "mean_absolute_difference_as_percent_of_the_mean_size": 31.2, "mean_absolute_difference_in_changes_between_members_as_percent_of_their_mean_size": 21.4}, "ωB97M-V on a cluster against r²SCAN+rVV10": {"on_each_member's_sign": {"agree": 2, "disagree": 0}, "on_each_pair's_order": {"agree": 1, "disagree": 0}, "mean_difference": 0.115, "mean_absolute_difference_as_percent_of_the_mean_size": 5.6, "mean_absolute_difference_in_changes_between_members_as_percent_of_their_mean_size": 7.1}}}]}